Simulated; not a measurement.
{"formula": "CsOH·3H2O", "space_group": "P2_1/c", "property": "surface energy and band edges", "of": {"face": "(0 0 1)", "termination": "H, with H at 0.28 Å beneath it as cut"}, "method": {"name": "r²SCAN+rVV10 on a slab, with HSE06 for the band edges that are marked so", "program": "dft", "known_error": "In our tests on ten faces, ionisation energies were on average 0.4 eV off in HSE06 and 0.8 in r²SCAN, and up to 1.1 and 1.7 too low (MgO), and seven faces' affinities 0.3 and 0.4 eV off on average, and up to 0.9 and 1.2; the surface energy is untested."}, "notes": ["Layers, chains or molecules can stay where the learned potential left them, with forces under the limit, so the outer atoms' moves are unsure.", "The cut isn't flat, but goes round some atoms.", "The slab is bare and stoichiometric. A learned potential (PET-OMat) chose its cut and starting positions, from which r²SCAN+rVV10 relaxed it, with its middle held. A reconstruction may have been missed.", "The remaining notes are on the crystal's structure and ground state.", "The gap in r²SCAN+rVV10 is typically 20 to 30% too narrow, by our tests."], "structure": {"cell": {"a": 8.597, "b": 5.923, "c": 12.125, "beta": 127.78}, "sites": [["Cs", "4e", 0.1822, 0.1578, 0.2428], ["O", "4e", 0.002, 0.7067, 0.0973], ["O", "4e", 0.2696, 0.6281, 0.4361], ["O", "4e", 0.3042, 0.5345, 0.111], ["O", "4e", 0.4957, 0.1831, 0.1369], ["H", "4e", 0.1129, 0.1207, 0.4807], ["H", "4e", 0.1152, 0.6448, 0.1048], ["H", "4e", 0.3013, 0.6491, 0.0518], ["H", "4e", 0.3419, 0.5129, 0.5102], ["H", "4e", 0.3532, 0.6577, 0.4073], ["H", "4e", 0.4294, 0.6295, 0.263], ["H", "4e", 0.4235, 0.1724, 0.6268]], "relaxed_in": "r²SCAN+rVV10", "starting_structure": "a measured one from the Crystallography Open Database", "slab": {"atoms": 144, "thickness_A": 28.8, "surface_cell": {"a": 5.92, "b": 8.6, "gamma": 90.0}}}, "values": {"surface_energy_J_per_m2": 0.31, "ionisation_energy_eV": 5.64, "electron_affinity_eV": 0.3, "ionisation_energy_hse06_eV": 6.42, "electron_affinity_hse06_eV": -0.09, "tensile_surface_stress_averaged_over_directions_N_per_m": 0.4, "outer_atoms_move_out_from_slab_middle_A": {"H": 0.26}}, "ground_state": {"method": "r²SCAN+rVV10", "program": "dft", "energy_above_hull_meV_per_atom": 0, "magnetic_order": "none"}, "notes_on_the_results": {"notes": ["The cut breaks only long contacts and hydrogen bonds, 7.9 Cs–O (3.49 to 3.90 Å) and 11.8 H···O (1.69 to 1.82 Å) per nm², for the two new faces together.", "Another cut of this face gives 0.31 J/m².", "The remaining notes are on the crystal's structure and ground state.", "Its volume ends 6% smaller than in the measured structure from which it began. The calculation leaves out thermal and zero-point expansion."]}, "run_times": {"this_property": ["The learned potential PET-OMat, first guess at the structure, which DFT may not use (48 atoms): 25 s on 4 vCPUs (Intel Xeon).", "The learned potential PET-OMat, screening and relaxations of candidate slabs, 4 runs: from 6.4 min (at most 128 atoms, 1 face) to 23 min (at most 200 atoms, 8 faces) on 16 vCPUs (AMD EPYC), summing to 56 min.", "r²SCAN+rVV10 relaxation in a fixed cell, 14 runs (6 k-points, cell with vacuum): from 46 s (96 atoms, 13 steps) to 2.5 min (144 atoms, 9 steps) on 16 vCPUs, summing to 18 min.", "r²SCAN+rVV10 single point, 26 runs: from 11 s (96 atoms, 6 k-points, cell with vacuum) to 81 s (144 atoms, 8 k-points, cell with vacuum) on 16 vCPUs, summing to 15 min.", "r²SCAN+rVV10 single point with band energies, 9 runs: from 4 s (48 atoms, 18 k-points, bands at 1 k-point) to 3.0 min (144 atoms, 8 k-points, bands at 18 k-points, cell with vacuum) on 16 vCPUs, summing to 15 min.", "HSE06 single point with band energies (48 atoms, 12 k-points, bands at 2 k-points): 22 s on 16 vCPUs (AMD EPYC).", "HSE06 single point, 7 runs (96 atoms, cell with vacuum): from 41 s (3 k-points) to 4.2 min (6 k-points) on 16 vCPUs, summing to 15 min.", "Together these used 32 vCPU-hours.", "These runs were for 7 cuts of its faces together."]}}